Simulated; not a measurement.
{"formula": "CH5N7O3", "space_group": "C2/c", "property": "refractive index and optical absorption", "method": {"name": "r²SCAN+rVV10 by independent particles, moved to HSE06's gap, without excitons, local fields, phonons or spin–orbit coupling", "program": "dft", "known_error": "In our tests on three crystals of molecules or rare-gas atoms the refractive index was 6 to 9% too high, partly because their relaxed cells are denser than the measured ones."}, "notes": ["Local fields, which are strong in a molecule or a molecular ion, would lower the index most along its bonds, and can halve the birefringence, though they hardly changed a carbonate's.", "The nitrate ion also absorbs light near 4.1 eV, by an excitation within the ion, which a band gap leaves out (in water at 303 nm: Holliman et al., 2017, Sci. Rep. 7, 11105).", "The onsets rest on HSE06's gap, which is too narrow in such crystals, and leave out excitons, which lower a real edge and so take back much of that error, or reverse it. In our two tests, that gap lay 0.3 and 0.4 eV above the measured edge of absorption.", "Coordinates of k are in the reciprocal axes of the conventional cell.", "The remaining notes are on the crystal's structure and ground state.", "In a crystal of molecules, the gap in r²SCAN+rVV10 was typically 35 to 45% narrower than by G₀W₀ in our tests."], "values": {"refractive_index_at_long_wavelengths": 1.67, "electronic_permittivity": 2.8, "refractive_index_at_589_nm": 1.7, "refractive_index_at_589_nm_by_polarisation": {"at 10° from a": 1.58, "along b": 1.69, "nearly perpendicular to the ab plane": 1.81}, "birefringence_at_long_wavelengths": 0.212, "birefringence_at_589_nm": 0.225, "abbe_number": 40, "onset_of_direct_absorption_at_1_per_μm_eV": 5.3, "onset_above_band_gap_eV": 0.16, "onset_of_direct_absorption_at_10_per_μm_eV": 5.61, "direct_absorption_at_589_nm_per_μm": 0, "efficiency_of_an_ideal_solar_cell_0.5_μm_thick_by_direct_absorption_percent": 0.0}, "structure": {"cell": {"a": 17.405, "b": 5.068, "c": 14.17, "beta": 110.81}, "sites": [["C", "8f", 0.1288, 0.156, 0.245], ["H", "8f", 0.0408, 0.0519, 0.6336], ["H", "8f", 0.0712, 0.1768, 0.7565], ["H", "8f", 0.1294, 0.4164, 0.1232], ["H", "8f", 0.159, 0.1238, 0.4665], ["H", "8f", 0.2396, 0.0352, 0.9577], ["O", "8f", 0.0368, 0.2264, 0.9806], ["O", "8f", 0.0483, 0.4642, 0.8586], ["O", "8f", 0.13, 0.4696, 0.5134], ["N", "8f", 0.0707, 0.4057, 0.9491], ["N", "8f", 0.0759, 0.035, 0.7084], ["N", "8f", 0.1463, 0.367, 0.1996], ["N", "8f", 0.1792, 0.1813, 0.342], ["N", "8f", 0.18, 0.0167, 0.4194], ["N", "8f", 0.206, 0.5121, 0.2676], ["N", "8f", 0.2252, 0.4048, 0.3534]], "relaxed_in": "r²SCAN+rVV10", "starting_structure": "a measured one from the Crystallography Open Database"}, "ground_state": {"method": "r²SCAN+rVV10", "program": "dft", "energy_above_hull_meV_per_atom": 483, "magnetic_order": "none"}, "notes_on_the_results": {"notes": ["Every transition is moved up by 1.29 eV, which makes the least direct gap 5.24 eV, as in HSE06. The band gap in HSE06 is 5.13 eV, and without phonons nothing is absorbed between the two.", "The transition across r²SCAN+rVV10's least direct gap, at a point near k = (0.92, 0.37, 0), is forbidden or nearly so: its Kane energy 2|p|²/m is under 0.01 eV. The first transition at that point whose mean Kane energy is 1 eV or more lies 1.41 eV higher.", "The polarisations' onsets lie close together: their spread, from where one reaches 1 per μm to where all do, is 0.06 eV.", "Up to 12 eV, the mean ε₂, smoothed by 0.1 eV, has peaks of 1.2 at 5.9 eV, 4.5 at 7.0 eV, 3.2 at 7.6 eV and 1.9 at 9.9 eV.", "The remaining notes are on the crystal's structure and ground state.", "Its volume ends 7% smaller than in the measured structure from which it began. The calculation leaves out thermal and zero-point expansion."]}, "run_times": {"this_property": ["HSE06 single point with band energies (64 atoms, 12 k-points, bands at 5 k-points): 63 s on 16 vCPUs (Intel Xeon).", "r²SCAN+rVV10 single point with independent-particle optics (64 atoms, 36 k-points, 271 bands, k·p interpolation between the k-points): 24 s on 16 vCPUs (AMD EPYC).", "r²SCAN+rVV10 single point with independent-particle optics (64 atoms, 36 k-points, 1 k-point for the optics, 94 empty bands): 27 s on 16 vCPUs (AMD EPYC).", "Together these used 30 vCPU-minutes."]}}